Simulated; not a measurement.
{"formula": "PrRhGe", "space_group": "Pnma", "property": "electric field gradients and quadrupole couplings", "method": {"name": "r²SCAN", "program": "our DFT code", "known_error": "In our tests on 74 crystals, 83 quadrupole couplings of various elements lay typically 10% from the measured ones, and within 25% four times in five, though small ones can be far off."}, "notes": ["The gradients are for atoms at rest. Vzz is the tensor's principal value of largest size. A coupling is the size of eQVzz/h, for the isotope's tabulated quadrupole moment Q (Stone, IAEA, INDC(NDS)-0833, 2021).", "In our tests on five metals of lanthanides with 4f in the core, each relaxed in both codes, our DFT code's and VASP's gradients at atoms other than the lanthanide and Pt differed by up to a quarter, and small ones and their asymmetries by more.", "Any hyperfine field from the 4f moments of Pr is left out.", "The remaining notes are on the crystal's structure and ground state.", "Pr is calculated as trivalent, with its 4f electrons held in the core, so their moment and levels are left out. Its PAW file is pslibrary's, regenerated with an added f projector that was set by agreement with VASP."], "caution": "Some of these results are doubtful; see the notes after them.", "structure": {"cell": {"a": 7.274, "b": 4.522, "c": 7.416}, "sites": [["Pr", "4c", 0.0193, 0.25, 0.1941], ["Rh", "4c", 0.3177, 0.25, 0.9144], ["Ge", "4c", 0.1849, 0.25, 0.5896]], "relaxed_in": "r²SCAN", "starting_structure": "a calculated one from the Materials Project"}, "values": {"sites": {"Pr": {"Vzz_1e21_V_per_m2": null}, "Rh": {"Vzz_1e21_V_per_m2": 7.36, "asymmetry": 0.25}, "Ge": {"Vzz_1e21_V_per_m2": 4.29, "asymmetry": 0.15, "Vzz_axis": "at 85° to its shortest bond (to Rh)", "isotope": "73Ge", "quadrupole_coupling_size_MHz": 20.3, "highest_NQR_line_MHz": 3.38}}}, "ground_state": {"method": "r²SCAN", "program": "our DFT code", "energy_above_hull_meV_per_atom": 28, "magnetic_order_without_4f_moments": "none"}, "notes_on_the_results": {"notes": ["In 10²¹ V/m², Vzz comes out as +4.39 (asymmetry 0.16) at Pr. That isn't given as a value, since the 4f electrons are frozen as a round shell, which leaves out their own gradient.", "By Löwdin's projections, Ge's p orbital along the axis of Vzz holds 0.96 electrons, and the two across it 1.00 each on average. These counts move charge from anions to cations, so they compare only between sites with like neighbours, and to about 0.03 electron. In our tests an imbalance of under 0.2 electron followed the gradient poorly.", "At Rh, a coarser mesh of k-points may change the gradient by up to a quarter, or by 0.04 × 10²¹ V/m² where it is small.", "The remaining notes are on the crystal's structure and ground state.", "Started from a learned potential's guess instead, DFT relaxes the crystal into another form, with space group Pnma and 20.14 Å³ per atom, which is 12 meV per atom lower.", "Another structure of this formula, one from the Materials Project in space group Pnma too but with its atoms arranged differently, lies 12 meV per atom below the crystal."]}, "run_times": {"this_property": ["Our DFT code, r²SCAN single point with electric field gradients (12 atoms, 720 k-points): 20 s on 16 vCPUs (AMD EPYC).", "Our DFT code, r²SCAN single point with electric field gradients (12 atoms, 350 k-points): 34 s on 4 vCPUs (AMD EPYC).", "Our DFT code, r²SCAN single point (12 atoms, 350 k-points): 52 s on 4 vCPUs (AMD EPYC).", "Together these used 11 vCPU-minutes."]}}